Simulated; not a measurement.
{"formula": "La4N2Te2S", "space_group": "C2/m", "property": "electronic permittivity and Born charges", "method": {"name": "HSE06 perturbation theory, with the ions held, on the structure from r²SCAN+rVV10", "program": "dft", "known_error": "In our tests of HSE06 on 19 crystals without moments, the electronic permittivity was typically 2% from the measured one, and at worst 35% too low."}, "notes": ["The indices and the reflectance, at normal incidence, hold well below the gap and above the vibrations, and the polarisability is by Clausius and Mossotti's relation. A single permittivity is a mean over directions, and the single index and the reflectance follow from the mean electronic permittivity. The principal indices are listed lowest first, and the birefringence is their spread.", "Tensors have x along a and y in the plane of a and b, and a Born tensor is that of the atom at its site's listed position, with a row for each direction of the field. An element's sites are numbered in the structure's order.", "The structure's stability wasn't tested in HSE06.", "The values leave out spin–orbit coupling.", "The remaining notes are on the crystal's structure and ground state.", "Without spin–orbit coupling, a narrow gap in r²SCAN+rVV10 of a compound of Sb, Te, Hg or Tl can be too wide as well as too narrow."], "caution": "Some of these results are doubtful; see the notes after them.", "values": {"electronic_permittivity": 7.23, "refractive_index": 2.69, "principal_refractive_indices": [2.615, 2.71, 2.741], "birefringence": 0.126, "reflectance_below_the_gap": 0.21, "electronic_polarisability_Å3_per_formula_unit": 38.3, "electronic_permittivity_tensor": [[7.3, 0, 0.31], [0, 7.35, 0], [0.31, 0, 7.05]], "born_charges_e": [{"site": "La1", "mean": 4.06, "tensor": [[4.25, 0, 0.05], [0, 4.36, 0], [0.14, 0, 3.55]]}, {"site": "La2", "mean": 4.04, "tensor": [[4.05, 0, 0.63], [0, 3.65, 0], [0.58, 0, 4.43]]}, {"site": "N", "mean": -4.03, "tensor": [[-4.26, 0, -1.01], [0, -3.81, 0], [-1.0, 0, -4.01]]}, {"site": "Te", "mean": -2.63, "tensor": [[-2.6, 0, -0.03], [0, -2.73, 0], [-0.09, 0, -2.56]]}, {"site": "S", "mean": -2.88, "tensor": [[-2.89, 0, 0.72], [0, -2.94, 0], [0.74, 0, -2.82]]}]}, "structure": {"cell": {"a": 15.764, "b": 4.182, "c": 7.666, "beta": 109.65}, "sites": [["La", "4i", 0.21, 0, 0.1558], ["La", "4i", 0.4636, 0, 0.2346], ["N", "4i", 0.3281, 0, 0.0208], ["Te", "4i", 0.1319, 0, 0.5364], ["S", "2a", 0, 0, 0]], "relaxed_in": "r²SCAN+rVV10", "starting_structure": "a calculated one from the Alexandria database"}, "ground_state": {"method": "r²SCAN+rVV10", "program": "dft", "energy_above_hull_meV_per_atom": 0, "magnetic_order": "none"}, "notes_on_the_results": {"notes": ["Where the gap without exact exchange is narrow or closed, as it is here, HSE06's electronic permittivity can be far off."]}, "run_times": {"this_property": ["HSE06 single point (9 atoms, 36 k-points): 13 s on 16 vCPUs (AMD EPYC).", "HSE06 DFPT permittivity and Born charges with their ground state (9 atoms, 36 k-points, 240-point k-mesh for the field's response in a reduced basis, 672-point k-mesh for the sum of the electric susceptibility, 12-point k-mesh for the exact exchange in that response): 27 min on 32 vCPUs (Intel Xeon).", "Together these used 15 vCPU-hours."]}}